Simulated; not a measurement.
{"series": "Responses to fields and strains: ZrO2 with 2n Y on cation sites, n Ti on cation sites and n anion vacancies, in a cell of 32 formula units, stress-free", "what_changes": "the number n", "about": "These values are gathered from the members' own records, and the series may have further members that aren't given here. A pair of members is compared in the methods that have both. The methods disagree on it if two put it in opposite orders, each by more than any stated margin, and it's otherwise too close to tell if one is within that margin. Signs are counted likewise. A percentage is null where the mean size is within the margin. Agreement between methods doesn't show that they're right.", "quantities": [{"quantity": "the polar phase's mean static permittivity", "methods_and_checks": ["DFT, for one domain at 0 K, from structures that the learned potential PET-MAD proposed. Each functional has its own relaxations. Against measurements, the static permittivity of stress-free cells in r²SCAN+rVV10 had errors of −31 to +145% (8 values) in HfO2 and its alloys and −11 to +27% (6 values) in ZrO2 and its alloys."], "members": [{"member": "n = 0 (Zr32O64)", "r²SCAN+rVV10": 25.0, "r²SCAN": 25.8, "PBEsol": 26.4, "LDA": 24.5, "HSE06": 24.8}, {"member": "n = 1 (Zr29Y2TiO63)", "r²SCAN+rVV10": 26.7, "r²SCAN": 28.2, "PBEsol": 28.0, "LDA": 26.1, "HSE06": 28.1}, {"member": "n = 2 (Zr26Y4Ti2O62)", "note": "In every method the polar cell lies 25 to 27% of the way from the pure phase to the antipolar phase, so its piezoelectric constants can be far from an undistorted one's.", "r²SCAN+rVV10": 27.3, "r²SCAN": 27.8, "PBEsol": 28.6, "LDA": 27.9, "HSE06": 26.7}], "agreement": {"margin": 0.3, "all methods": {"on_each_member's_sign": {"agree": 3, "disagree": 0}, "on_each_pair's_order": {"agree": 2, "disagree": 1}}, "r²SCAN against r²SCAN+rVV10": {"on_each_member's_sign": {"agree": 3, "disagree": 0}, "on_each_pair's_order": {"agree": 2, "disagree": 1}, "mean_difference": 0.933, "mean_absolute_difference_as_percent_of_the_mean_size": 3.5, "mean_absolute_difference_in_changes_between_members_as_percent_of_their_mean_size": 43.5}, "PBEsol against r²SCAN+rVV10": {"on_each_member's_sign": {"agree": 3, "disagree": 0}, "on_each_pair's_order": {"agree": 3, "disagree": 0}, "mean_difference": 1.33, "mean_absolute_difference_as_percent_of_the_mean_size": 5.1, "mean_absolute_difference_in_changes_between_members_as_percent_of_their_mean_size": 4.3}, "LDA against r²SCAN+rVV10": {"on_each_member's_sign": {"agree": 3, "disagree": 0}, "on_each_pair's_order": {"agree": 3, "disagree": 0}, "mean_difference": -0.167, "mean_absolute_difference_as_percent_of_the_mean_size": 2.2, "mean_absolute_difference_in_changes_between_members_as_percent_of_their_mean_size": 52.2}, "HSE06 against r²SCAN+rVV10": {"on_each_member's_sign": {"agree": 3, "disagree": 0}, "on_each_pair's_order": {"agree": 2, "disagree": 1}, "mean_difference": 0.2, "mean_absolute_difference_as_percent_of_the_mean_size": 2.8, "mean_absolute_difference_in_changes_between_members_as_percent_of_their_mean_size": 87.0}}}, {"quantity": "the polar phase's e33, in C/m²", "methods_and_checks": ["DFT, for one domain at 0 K, from structures that the learned potential PET-MAD proposed. Each functional has its own relaxations. Signs are for an axis along the polarisation, as counted from the fluorite structure. This quantity wasn't checked against measurements in HfO2 or ZrO2."], "members": [{"member": "n = 0 (Zr32O64)", "r²SCAN+rVV10": -1.66, "r²SCAN": -1.48, "PBEsol": -1.56, "LDA": -1.78, "HSE06": -1.41}, {"member": "n = 1 (Zr29Y2TiO63)", "r²SCAN+rVV10": -1.46, "r²SCAN": -1.6, "PBEsol": -1.38, "LDA": -1.52, "HSE06": -2.66}, {"member": "n = 2 (Zr26Y4Ti2O62)", "note": "In every method the polar cell lies 25 to 27% of the way from the pure phase to the antipolar phase, so its piezoelectric constants can be far from an undistorted one's.", "r²SCAN": -0.5, "PBEsol": -0.54, "LDA": -0.53, "HSE06": -0.46}]}, {"quantity": "the polar phase's d33 with its plane clamped, in pm/V", "methods_and_checks": ["DFT, for one domain at 0 K, from structures that the learned potential PET-MAD proposed. Each functional has its own relaxations. Signs are for an axis along the polarisation, as counted from the fluorite structure. This quantity wasn't checked against measurements in HfO2 or ZrO2."], "members": [{"member": "n = 0 (Zr32O64)", "r²SCAN+rVV10": -4.43, "r²SCAN": -3.9, "PBEsol": -4.29, "LDA": -4.76, "HSE06": -3.56}, {"member": "n = 1 (Zr29Y2TiO63)", "note": "Its own record lists a doubt. The polar phase's softest strain has a modulus of 74 GPa in r²SCAN+rVV10, 63 GPa in r²SCAN, 70 GPa in PBEsol, 76 GPa in LDA and 5 GPa in HSE06, so the constants d that involve it are uncertain.", "r²SCAN+rVV10": -3.9, "r²SCAN": -4.39, "PBEsol": -3.81, "LDA": -4.02, "HSE06": -13.49}, {"member": "n = 2 (Zr26Y4Ti2O62)", "note": "In every method the polar cell lies 25 to 27% of the way from the pure phase to the antipolar phase, so its piezoelectric constants can be far from an undistorted one's.", "r²SCAN": -1.33, "PBEsol": -1.47, "LDA": -1.38, "HSE06": -1.18}]}, {"quantity": "the tetragonal phase's mean static permittivity", "methods_and_checks": ["DFT, for one domain at 0 K, from structures that the learned potential PET-MAD proposed. Each functional has its own relaxations. Against measurements, the static permittivity of stress-free cells in r²SCAN+rVV10 had errors of −31 to +145% (8 values) in HfO2 and its alloys and −11 to +27% (6 values) in ZrO2 and its alloys."], "members": [{"member": "n = 0 (Zr32O64)", "r²SCAN+rVV10": 48.7, "r²SCAN": 56.8, "PBEsol": 51.5, "LDA": 40.2, "HSE06": 52.3}, {"member": "n = 1 (Zr29Y2TiO63)", "r²SCAN+rVV10": 37.6, "r²SCAN": 41.0, "PBEsol": 40.3, "LDA": 35.1, "HSE06": 39.1}, {"member": "n = 2 (Zr26Y4Ti2O62)", "note": "In r²SCAN+rVV10, r²SCAN, PBEsol and HSE06 the tetragonal cell has distorted with the cell's own period, and only 72 to 77% of the Hf and Zr that could have eight bonds keep them. That can halve its permittivity. In r²SCAN+rVV10 the tetragonal cell would deform if it were wholly free, so its permittivity is only that of a held cell. The other methods weren't tested for that.", "PBEsol": 35.9, "LDA": 31.7, "HSE06": 35.0}]}, {"quantity": "the monoclinic phase's mean static permittivity", "methods_and_checks": ["DFT, for one domain at 0 K, from structures that the learned potential PET-MAD proposed. Each functional has its own relaxations. Against measurements, the static permittivity of stress-free cells in r²SCAN+rVV10 had errors of −31 to +145% (8 values) in HfO2 and its alloys and −11 to +27% (6 values) in ZrO2 and its alloys."], "members": [{"member": "n = 0 (Zr32O64)", "r²SCAN+rVV10": 19.8, "r²SCAN": 20.1, "PBEsol": 20.6, "LDA": 19.5, "HSE06": 19.2}, {"member": "n = 1 (Zr29Y2TiO63)", "r²SCAN+rVV10": 19.7, "r²SCAN": 20.1, "PBEsol": 20.6, "LDA": 19.4, "HSE06": 19.3}, {"member": "n = 2 (Zr26Y4Ti2O62)", "r²SCAN+rVV10": 20.5, "r²SCAN": 21.5, "PBEsol": 21.2, "LDA": 19.7, "HSE06": 20.4}], "agreement": {"margin": 0.2, "all methods": {"on_each_member's_sign": {"agree": 3, "disagree": 0}, "on_each_pair's_order": {"agree": 1, "disagree": 0, "too_close_to_tell": 2}}, "r²SCAN against r²SCAN+rVV10": {"on_each_member's_sign": {"agree": 3, "disagree": 0}, "on_each_pair's_order": {"agree": 2, "disagree": 0, "too_close_to_tell": 1}, "mean_difference": 0.567, "mean_absolute_difference_as_percent_of_the_mean_size": 2.8, "mean_absolute_difference_in_changes_between_members_as_percent_of_their_mean_size": 87.5}, "PBEsol against r²SCAN+rVV10": {"on_each_member's_sign": {"agree": 3, "disagree": 0}, "on_each_pair's_order": {"agree": 2, "disagree": 0, "too_close_to_tell": 1}, "mean_difference": 0.8, "mean_absolute_difference_as_percent_of_the_mean_size": 4.0, "mean_absolute_difference_in_changes_between_members_as_percent_of_their_mean_size": 25.0}, "LDA against r²SCAN+rVV10": {"on_each_member's_sign": {"agree": 3, "disagree": 0}, "on_each_pair's_order": {"agree": 1, "disagree": 0, "too_close_to_tell": 2}, "mean_difference": -0.467, "mean_absolute_difference_as_percent_of_the_mean_size": 2.3, "mean_absolute_difference_in_changes_between_members_as_percent_of_their_mean_size": 62.5}, "HSE06 against r²SCAN+rVV10": {"on_each_member's_sign": {"agree": 3, "disagree": 0}, "on_each_pair's_order": {"agree": 2, "disagree": 0, "too_close_to_tell": 1}, "mean_difference": -0.367, "mean_absolute_difference_as_percent_of_the_mean_size": 1.8, "mean_absolute_difference_in_changes_between_members_as_percent_of_their_mean_size": 62.5}}}]}